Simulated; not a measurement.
{"material": "amorphous SiO₂/largely crystalline HfO₂ with an oxide layer of 50% Li and 50% Lu", "family": "dipole layers between amorphous silica and largely crystalline hafnia", "design": {"dopant": "Li", "codopant": "Lu", "share": 50}, "added_cations_1e14_per_cm2": {"Li": 3.63, "Lu": 3.63}, "method": "Learned potentials made this structure. NEP89 quenched the two films, and PET-MAD relaxed them, and then, with every mass set to 25 u, melted the middle of the stack at 5000 K, held it at 3200 K for 4.5 ps, cooled it to 1400 K in 9 ps and then to 100 K, and relaxed it. r²SCAN at 500 eV (PAW, Γ point, dipole correction) then relaxed it for up to 12 steps, towards 0.12 eV/Å. Atoms tagged 0 stayed where the potentials put them, and those tagged 2 moved as one body. The undoped stacks' and crystalline oxides' values were calculated beforehand in the DFT code, with the same PAW files. A threshold shift is the vacuum step of a blank, which is the same stack with a layer of HfO₂, less this stack's.", "check_against_measurements": "This method missed its check: for six elements, differences between mean shifts were 0.32 V off, where 0.25 was allowed and predicting no change gives 0.44. That supports a large change's direction, and not its size. The other quantities are unchecked. No measured shift was compared for Li. No measured shift was compared for Lu.", "limits": "There is no silicon channel, gate metal or fixed charge, and the layer was put at the interface by hand. The potentials have no explicit long-range electrostatics. PET-MAD's energies favour large dipoles more than r²SCAN's do, so it probably exaggerates differences between layers. The slab's free faces can set its gap. The melt's height is fixed by an assumed volume for each oxide, which the added thickness mostly repeats.", "note": "This is one small glass. Its step scatters from glass to glass by 0.6 to 1.2 V, depending on the layer, so only the mean of many is a prediction. A state's shares are as the DFT code divides it among the atoms, and another division would give other shares.", "zero_of_the_shifts": "The blank only adds HfO₂ to HfO₂, which should shift nothing, yet its vacuum step lies 0.26 ± 0.05 V from that of the stack with no layer, for an unknown cause. So the zero of these shifts is unsure by about that much, and those from the blank were mostly more negative than the measured ones.", "threshold_shift_of_all_cells_V": {"mean": -0.632, "standard_error": 0.084, "cells": 128, "mean_from_the_stack_with_no_layer": -0.367}, "r2SCAN": {"vacuum_step_hafnia_less_silica_eV": -1.255, "slab_gap_eV": 4.436, "highest_filled_state_shares": {"O": 0.94, "Si": 0.01, "Hf": 0.04, "Li": 0.0, "Lu": 0.01}, "lowest_empty_state_shares": {"O": 0.54, "Si": 0.02, "Hf": 0.29, "Li": 0.02, "Lu": 0.14}, "threshold_shift_V": -0.435, "largest_force_left_eV_per_angstrom": 0.086, "dopants": {"Li": {"effective_coordination_number": 2.96, "oxygen_bond_angstrom": 1.948, "share_of_its_oxygens_on_Si": 0.29, "share_of_its_oxygens_on_Hf": 0.71}, "Lu": {"effective_coordination_number": 4.82, "oxygen_bond_angstrom": 2.204, "share_of_its_oxygens_on_Si": 0.63, "share_of_its_oxygens_on_Hf": 0.53}}, "Si_O_Si_bridges": 41, "oxygens_on_one_Si": 14, "O_O_bonds": 0}, "structure_from_the_learned_potentials": {"cell_angstrom": [10.5, 10.5, 28.0], "elements": "O O O O O O O O O Si O O Si Si O Si Si Si O O O O O O O Si O O O O O Si O O O O O O O O O O Si Si Si O Si O O O Si O O O Si Si O O Si Si Si O Si O Si Si O O Si O Si Si O Hf O O O O O O O Hf Hf O O O Hf Hf O Hf O O O Hf Hf O Hf O O O Hf O O O O O O Hf O O O O Hf O O Hf O Hf Hf O O O O Hf O Hf O O O O O Hf O Hf Hf O Hf Hf O Hf O Hf O O Li O Li O Li O Lu Lu Lu O Lu Li O O O O", "tags": "1001000100101011101011011101100011011110001100100000001011101111101100002221211212211121211222111111121212112122211111221221121112222212212221221111111111111111", "positions_angstrom": [[0.78, 0.642, 9.85], [7.977, 2.748, 6.774], [0.426, 9.484, 7.357], [0.359, 9.564, 12.046], [2.584, 2.646, 5.647], [4.185, 0.449, 6.108], [9.515, 9.741, 5.17], [10.036, 3.702, 10.602], [2.039, 4.202, 7.673], [7.746, 1.691, 7.97], [8.404, 8.065, 11.955], [6.371, 1.012, 7.513], [2.272, 0.694, 9.333], [0.568, 9.525, 5.73], [3.696, 3.449, 16.583], [5.203, 4.674, 9.435], [0.695, 4.818, 11.006], [9.56, 9.828, 8.145], [2.998, 1.68, 10.39], [1.297, 8.131, 5.233], [8.347, 6.23, 10.03], [2.99, 9.735, 9.417], [8.597, 4.931, 5.533], [8.202, 5.61, 12.634], [7.836, 2.362, 9.511], [4.605, 1.853, 10.585], [0.085, 3.268, 6.145], [5.061, 3.653, 14.569], [5.232, 5.4, 10.91], [8.351, 9.051, 7.389], [9.152, 0.88, 7.974], [5.559, 10.349, 6.766], [5.058, 2.288, 12.06], [10.464, 6.242, 11.52], [2.138, 6.81, 7.409], [9.542, 9.368, 9.696], [6.425, 9.895, 12.581], [5.223, 0.386, 10.121], [1.58, 4.215, 12.187], [9.245, 4.48, 8.117], [2.243, 1.184, 7.799], [7.773, 6.522, 7.484], [8.855, 6.52, 11.518], [4.722, 6.905, 11.428], [9.147, 3.828, 6.609], [1.614, 5.299, 5.35], [8.833, 2.598, 10.821], [8.038, 7.598, 5.147], [1.598, 0.23, 5.397], [6.657, 4.666, 8.744], [1.607, 3.85, 6.155], [4.051, 5.562, 8.667], [10.165, 6.702, 6.513], [6.602, 9.758, 5.626], [6.891, 7.194, 15.427], [1.216, 6.734, 6.074], [9.253, 1.071, 11.245], [3.34, 6.556, 12.128], [4.595, 9.494, 9.496], [2.69, 1.112, 6.23], [3.973, 2.537, 15.224], [1.599, 5.449, 9.794], [6.96, 8.433, 12.74], [4.816, 8.113, 10.325], [10.253, 10.353, 10.808], [8.066, 5.465, 8.664], [4.87, 3.105, 9.561], [0.734, 7.367, 14.167], [8.619, 6.443, 6.111], [5.19, 9.317, 7.998], [2.451, 5.576, 8.421], [8.099, 9.102, 5.777], [5.546, 4.019, 21.035], [4.077, 7.52, 22.423], [2.781, 2.273, 22.798], [9.373, 4.692, 18.137], [5.223, 9.269, 22.848], [1.36, 4.516, 17.032], [2.78, 2.613, 14.169], [8.076, 4.021, 20.845], [4.726, 1.126, 15.55], [6.663, 5.769, 21.326], [1.412, 2.272, 21.323], [4.204, 9.292, 18.105], [5.306, 7.493, 15.684], [3.979, 5.778, 17.86], [1.413, 9.271, 21.32], [4.886, 5.154, 16.065], [10.474, 2.269, 22.849], [3.058, 0.388, 18.701], [9.887, 7.768, 18.348], [2.782, 9.274, 22.795], [2.78, 5.776, 22.796], [4.076, 0.519, 22.425], [10.496, 3.109, 17.493], [10.084, 9.643, 15.706], [2.887, 3.909, 18.499], [1.706, 7.443, 16.968], [3.101, 5.499, 14.805], [7.607, 7.6, 16.784], [8.941, 0.901, 15.748], [2.826, 7.521, 20.838], [1.751, 9.149, 19.208], [5.221, 5.769, 22.848], [1.28, 2.59, 18.979], [8.031, 5.772, 22.802], [0.011, 2.112, 15.752], [7.555, 4.003, 18.594], [0.296, 4.022, 21.036], [6.773, 2.227, 19.282], [0.297, 7.522, 21.035], [10.475, 9.271, 22.848], [9.327, 7.521, 22.428], [1.906, 0.245, 17.167], [8.527, 2.356, 17.528], [8.328, 4.337, 14.12], [7.052, 9.27, 19.16], [0.496, 9.296, 17.45], [4.075, 4.019, 22.426], [8.077, 0.521, 20.844], [6.251, 4.144, 17.133], [8.033, 2.273, 22.803], [8.078, 7.52, 20.844], [1.294, 5.986, 15.419], [3.863, 2.181, 18.799], [6.664, 2.271, 21.328], [10.097, 4.786, 14.832], [6.966, 5.868, 19.205], [6.944, 5.611, 15.06], [2.826, 0.522, 20.839], [5.548, 0.521, 21.036], [9.329, 0.52, 22.427], [0.298, 0.521, 21.032], [1.412, 5.773, 21.322], [2.898, 7.359, 18.63], [5.223, 2.27, 22.853], [6.664, 9.271, 21.325], [7.848, 0.618, 18.682], [5.55, 7.52, 21.035], [9.326, 4.02, 22.43], [8.032, 9.274, 22.801], [8.01, 7.547, 18.72], [2.824, 4.021, 20.841], [10.474, 5.771, 22.85], [6.437, 2.378, 16.306], [7.552, 8.164, 14.286], [1.614, 7.333, 12.408], [8.621, 0.283, 13.916], [0.186, 6.025, 18.305], [5.864, 7.286, 12.524], [3.545, 4.323, 12.922], [5.304, 9.697, 16.374], [9.815, 8.916, 13.748], [7.107, 0.243, 16.776], [6.92, 1.411, 13.068], [0.982, 2.756, 14.265], [1.787, 5.8, 19.261], [7.691, 2.52, 14.843], [8.067, 3.038, 12.207], [9.664, 0.167, 18.096]]}, "structure_after_r2SCAN": {"cell_angstrom": [10.5, 10.5, 28.0], "elements": "O O O O O O O O O Si O O Si Si O Si Si Si O O O O O O O Si O O O O O Si O O O O O O O O O O Si Si Si O Si O O O Si O O O Si Si O O Si Si Si O Si O Si Si O O Si O Si Si O Hf O O O O O O O Hf Hf O O O Hf Hf O Hf O O O Hf Hf O Hf O O O Hf O O O O O O Hf O O O O Hf O O Hf O Hf Hf O O O O Hf O Hf O O O O O Hf O Hf Hf O Hf Hf O Hf O Hf O O Li O Li O Li O Lu Lu Lu O Lu Li O O O O", "tags": "1001000100101011101011011101100011011110001100100000001011101111101100002221211212211121211222111111121212112122211111221221121112222212212221221111111111111111", "positions_angstrom": [[0.777, 0.625, 9.829], [7.977, 2.748, 6.774], [0.426, 9.484, 7.357], [0.357, 9.554, 12.028], [2.584, 2.646, 5.647], [4.185, 0.449, 6.108], [9.515, 9.741, 5.17], [10.018, 3.697, 10.579], [2.039, 4.202, 7.673], [7.746, 1.691, 7.97], [8.379, 8.063, 11.938], [6.371, 1.012, 7.513], [2.271, 0.679, 9.327], [0.568, 9.525, 5.73], [3.689, 3.404, 16.528], [5.202, 4.669, 9.425], [0.674, 4.816, 10.985], [9.56, 9.828, 8.145], [2.993, 1.674, 10.376], [1.297, 8.131, 5.233], [8.324, 6.244, 10.022], [2.994, 9.726, 9.419], [8.597, 4.931, 5.533], [8.19, 5.602, 12.621], [7.82, 2.36, 9.506], [4.597, 1.851, 10.555], [0.085, 3.268, 6.145], [5.053, 3.634, 14.517], [5.23, 5.386, 10.902], [8.351, 9.051, 7.389], [9.152, 0.88, 7.974], [5.559, 10.349, 6.766], [5.046, 2.297, 12.025], [10.445, 6.238, 11.491], [2.138, 6.81, 7.409], [9.533, 9.356, 9.69], [6.367, 9.875, 12.574], [5.225, 0.388, 10.107], [1.562, 4.21, 12.16], [9.245, 4.48, 8.117], [2.243, 1.184, 7.799], [7.773, 6.522, 7.484], [8.839, 6.516, 11.51], [4.711, 6.896, 11.403], [9.147, 3.828, 6.609], [1.614, 5.299, 5.35], [8.825, 2.586, 10.807], [8.038, 7.598, 5.147], [1.598, 0.23, 5.397], [6.657, 4.666, 8.744], [1.607, 3.85, 6.155], [4.051, 5.562, 8.667], [10.165, 6.702, 6.513], [6.602, 9.758, 5.626], [6.885, 7.149, 15.39], [1.216, 6.734, 6.074], [9.258, 1.066, 11.22], [3.322, 6.551, 12.083], [4.597, 9.491, 9.494], [2.69, 1.112, 6.23], [3.965, 2.513, 15.16], [1.582, 5.451, 9.779], [6.932, 8.422, 12.721], [4.831, 8.104, 10.306], [10.251, 10.342, 10.791], [8.066, 5.465, 8.664], [4.86, 3.101, 9.531], [0.708, 7.332, 14.119], [8.619, 6.443, 6.111], [5.19, 9.317, 7.998], [2.451, 5.576, 8.421], [8.099, 9.102, 5.777], [5.549, 3.978, 20.987], [4.08, 7.478, 22.375], [2.784, 2.231, 22.75], [9.357, 4.667, 18.063], [5.226, 9.228, 22.8], [1.351, 4.485, 16.97], [2.768, 2.588, 14.112], [8.079, 3.98, 20.797], [4.744, 1.107, 15.454], [6.666, 5.728, 21.278], [1.415, 2.231, 21.275], [4.197, 9.263, 18.013], [5.295, 7.432, 15.637], [3.966, 5.737, 17.808], [1.416, 9.23, 21.272], [4.882, 5.13, 16.018], [10.477, 2.228, 22.801], [3.048, 0.335, 18.647], [9.873, 7.726, 18.313], [2.785, 9.233, 22.747], [2.783, 5.734, 22.748], [4.079, 0.478, 22.377], [10.483, 3.085, 17.427], [10.085, 9.623, 15.67], [2.868, 3.867, 18.435], [1.683, 7.405, 16.914], [3.099, 5.482, 14.755], [7.593, 7.552, 16.747], [8.923, 0.867, 15.715], [2.83, 7.48, 20.79], [1.748, 9.107, 19.157], [5.224, 5.727, 22.8], [1.252, 2.563, 18.918], [8.034, 5.731, 22.754], [-0.01, 2.078, 15.695], [7.549, 3.964, 18.54], [0.299, 3.981, 20.988], [6.774, 2.185, 19.236], [0.3, 7.48, 20.987], [10.478, 9.23, 22.8], [9.33, 7.48, 22.38], [1.884, 0.216, 17.123], [8.529, 2.303, 17.5], [8.329, 4.297, 14.079], [7.033, 9.221, 19.115], [0.481, 9.259, 17.407], [4.078, 3.977, 22.378], [8.08, 0.48, 20.796], [6.239, 4.11, 17.09], [8.036, 2.232, 22.755], [8.081, 7.479, 20.796], [1.292, 5.952, 15.362], [3.827, 2.133, 18.744], [6.667, 2.23, 21.28], [10.1, 4.731, 14.764], [6.959, 5.825, 19.165], [6.958, 5.572, 15.028], [2.829, 0.48, 20.791], [5.551, 0.48, 20.988], [9.332, 0.478, 22.379], [0.301, 0.48, 20.984], [1.415, 5.731, 21.274], [2.877, 7.309, 18.571], [5.226, 2.229, 22.805], [6.667, 9.229, 21.277], [7.829, 0.564, 18.64], [5.553, 7.479, 20.987], [9.329, 3.979, 22.382], [8.035, 9.232, 22.753], [7.999, 7.504, 18.684], [2.827, 3.98, 20.793], [10.477, 5.73, 22.802], [6.421, 2.348, 16.277], [7.522, 8.152, 14.265], [1.602, 7.339, 12.368], [8.582, 0.246, 13.882], [0.179, 5.99, 18.231], [5.847, 7.265, 12.509], [3.545, 4.304, 12.865], [5.295, 9.661, 16.278], [9.796, 8.896, 13.72], [7.086, 0.207, 16.731], [6.878, 1.398, 13.073], [0.963, 2.723, 14.209], [1.776, 5.761, 19.209], [7.684, 2.499, 14.826], [8.055, 3.014, 12.191], [9.648, 0.111, 18.068]]}, "run_times": ["melt and quench of 2 cells with the learned potential PET-MAD, 64 runs (160 atoms): 1,886 to 5,383 s each on 4 vCPUs (AMD EPYC, Intel Xeon).", "r²SCAN relaxation, 128 runs (160 atoms): 102 to 1,441 s each on 16 vCPUs (AMD EPYC, Intel Xeon).", "HSE06 single point, 4 runs (160 atoms): 375 to 519 s each on 16 vCPUs (AMD EPYC)."]}